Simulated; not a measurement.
{"formula": "Mn5OF11", "space_group": "P1", "property": "orbital make-up of the electronic states", "method": {"name": "r²SCAN+U (U = 1.7 eV on Mn), with Löwdin's projections of the states", "program": "our DFT code", "known_error": "In our tests on eleven compounds of Cr to Ni, VASP's U, which acts on other orbitals than our DFT code's, gave the d states 1 to 9 points more of the valence edge, in one made the lowest empty state another band's, and moved the d states' centre up by up to 0.4 eV and the anion's p down by up to 0.6 in the five where those were compared, while another choice of orbitals often changes a share by 10 to 60% of itself."}, "notes": ["Our DFT code projects the states on free atoms' orbitals, made orthogonal by Löwdin's method, and our own script averages over energy, so counts and shares are approximate.", "A shell's centre is the mean energy of the middle 80% of its filled states, over all its element's atoms, and its marks are the means around their 10% and 90% points. Its count includes its share of the bonds, so a formally empty shell has one too.", "What a shell has below the lowest energy that is counted, as in the 2s bands of N, O and F, is left out, so its count can be short.", "Energies are from the valence-band top, and states are counted down to −12 eV. A shell may have gaps between its marks, so its centre is a mean and needn't be a level. Weight in a distant band can pull a mark far out, and the centre too.", "The U lowers the filled states of the shell that it acts on and raises the empty ones, so these figures depend on its size.", "The shares of the highest filled and the lowest empty state are means over any states that are degenerate with them. Those within 0.3 eV can differ, since a flatter band nearby can outweigh that state.", "The rest of the states lies in shells that aren't named, such as most elements' outer s, or in no orbital, as between the atoms. Most metals' empty p shells aren't projected on, so their neighbours' counts and shares take in part of that weight.", "The remaining notes are on the crystal's structure and ground state.", "In our tests on five chlorides and bromides, the gap in r²SCAN with a U was up to 1.5 eV too narrow. We have tested no fluoride, whose gap may be several eV too narrow.", "r²SCAN+U can choose the wrong magnetic order, or give one to a crystal that really has none."], "caution": "The crystal's structure or ground state is in some doubt; see the notes after the results.", "values": {"filled_shells": {"Mn 3d": {"electrons_per_atom": 4.9, "centre_eV": -3.63, "lower_mark_eV": -6.7, "upper_mark_eV": -1.2}, "O 2p": {"electrons_per_atom": 5.0, "centre_eV": -3.76, "lower_mark_eV": -6.3, "upper_mark_eV": -1.4}, "F 2p": {"electrons_per_atom": 5.7, "centre_eV": -4.89, "lower_mark_eV": -6.7, "upper_mark_eV": -2.9}}, "shares_within_0.3_eV_of_the_valence_band_top_percent": {"Mn 3d": 62, "F 2p": 30, "O 2p": 5, "the rest": 4}, "shares_within_0.3_eV_of_the_conduction_band_bottom_percent": {"Mn 3d": 57, "F 2p": 21, "O 2p": 16, "the rest": 6}, "shares_of_the_highest_filled_state_percent": {"Mn 3d": 60, "F 2p": 33, "O 2p": 4, "the rest": 2}, "shares_of_the_lowest_empty_state_percent": {"Mn 3d": 58, "F 2p": 19, "O 2p": 15, "the rest": 8}, "other_spins_edge_below_the_valence_band_top_eV": 2.42, "other_spins_edge_above_the_conduction_band_bottom_eV": 2.28, "top_and_bottom_have_opposite_spins": false}, "structure": {"cell": {"a": 5.164, "b": 5.654, "c": 9.127, "alpha": 73.03, "beta": 89.53, "gamma": 64.33}, "sites": [["Mn", "1a", 0, 0, 0], ["Mn", "1a", -0.0021, 0.9557, 0.3659], ["Mn", "1a", 0.2903, 0.4325, 0.0861], ["Mn", "1a", 0.5174, 0.9143, 0.8202], ["Mn", "1a", 0.7289, 0.4563, 0.5807], ["O", "1a", 0.3752, 0.7366, 0.0128], ["F", "1a", -0.0192, 0.7602, 0.1903], ["F", "1a", 0.0573, 0.1987, 0.8057], ["F", "1a", 0.1046, 0.1922, 0.1423], ["F", "1a", 0.4184, 0.7095, 0.3999], ["F", "1a", 0.5067, 0.662, 0.7049], ["F", "1a", 0.5837, 0.1876, 0.9572], ["F", "1a", 0.5857, 0.1923, 0.6507], ["F", "1a", 0.5841, 0.2267, 0.2551], ["F", "1a", 0.9129, 0.684, 0.5366], ["F", "1a", 0.9516, 0.6728, 0.9218], ["F", "1a", 0.9838, 0.2261, 0.479]], "relaxed_in": "r²SCAN+U (U = 1.7 eV on Mn)", "starting_structure": "a calculated one from the Materials Project"}, "ground_state": {"method": "r²SCAN+U", "program": "our DFT code", "energy_above_hull_meV_per_atom": 63, "magnetic_order": "ferromagnetic", "kind_of_order_is_decided_in_this_method": false}, "notes_on_the_results": {"notes": ["The remaining notes are on the crystal's structure and ground state.", "Learned potentials relaxed some other structures of this formula and put them higher, and DFT didn't calculate them, so one may still be lower.", "The magnetic order is undecided, since the lowest states are too close to rank with confidence.", "The electrons with a U may settle in several states, and this is the lowest that a search found in this cell."]}, "run_times": {"this_property": ["Our DFT code, r²SCAN+U single point with density of states (17 atoms, 168 k-points, 1,008-point k-mesh for the density of states, spin-polarised): 4.3 min on 16 vCPUs (AMD EPYC)."]}}